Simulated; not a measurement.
{"formula": "Na5Nd4Si4O16F", "space_group": "I-4", "property": "electronic permittivity and Born charges", "method": {"name": "HSE06 perturbation theory, with the ions held, on the structure from r²SCAN", "program": "our DFT code", "known_error": "In our tests of HSE06 on 19 crystals without moments, the electronic permittivity was typically 2% from the measured one, and at worst 35% too low, but no tested crystal had 4f in the core."}, "notes": ["The indices and the reflectance, at normal incidence, hold well below the gap and above the vibrations, and the polarisability is by Clausius and Mossotti's relation. A single permittivity is a mean over directions, and the single index and the reflectance follow from the mean electronic permittivity. The principal indices are listed lowest first, and the birefringence is their spread.", "Tensors have x along a and y in the plane of a and b, and a Born tensor is that of the atom at its site's listed position, with a row for each direction of the field. An element's sites are numbered in the structure's order.", "The structure's stability wasn't tested in HSE06.", "The remaining notes are on the crystal's structure and ground state.", "Nd is calculated as trivalent, with its 4f electrons held in the core, so their moment and levels are left out. Its PAW file is pslibrary's, regenerated with an added f projector that was set by agreement with VASP.", "The gap in r²SCAN is usually too narrow, but the 4f levels that are left out, above all Pr's and Tb's, can really lie inside a wide gap, and make the real one narrower still."], "structure": {"cell": {"a": 11.922, "c": 5.483}, "sites": [["Na", "2a", 0, 0, 0], ["Na", "8g", 0.0887, 0.3944, 0.4849], ["Nd", "8g", 0.1171, 0.8159, 0.4788], ["Si", "8g", 0.1016, 0.2476, 0.9905], ["O", "8g", 0.0362, 0.2155, 0.7396], ["O", "8g", 0.0464, 0.184, 0.2231], ["O", "8g", 0.106, 0.3835, 0.0293], ["O", "8g", 0.2021, 0.7697, 0.0532], ["F", "2b", 0, 0, 0.5]], "relaxed_in": "r²SCAN", "starting_structure": "a calculated one from the Materials Project"}, "values": {"electronic_permittivity": 2.9, "refractive_index": 1.7, "principal_refractive_indices": [1.701, 1.701, 1.709], "birefringence": 0.009, "reflectance_below_the_gap": 0.068, "electronic_polarisability_Å3_per_formula_unit": 36.1, "electronic_permittivity_tensor": [[2.89, 0, 0], [0, 2.89, 0], [0, 0, 2.92]], "born_charges_e": [{"site": "Na1", "mean": 1.15, "tensor": [[1.15, 0.02, 0], [-0.02, 1.15, 0], [0, 0, 1.15]]}, {"site": "Na2", "mean": 1.16, "tensor": [[1.19, 0.05, 0], [0.07, 1.2, 0], [-0.01, 0.01, 1.09]]}, {"site": "Nd", "mean": 3.78, "tensor": [[4.16, -0.17, -0.16], [-0.16, 3.51, 0.01], [-0.08, -0.06, 3.67]]}, {"site": "Si", "mean": 2.91, "tensor": [[2.74, 0.43, -0.01], [0.39, 2.62, 0.09], [-0.11, -0.05, 3.37]]}, {"site": "O1", "mean": -2.03, "tensor": [[-2.32, -0.04, -0.57], [-0.06, -1.32, -0.43], [-0.53, -0.41, -2.45]]}, {"site": "O2", "mean": -2.0, "tensor": [[-2.19, -0.16, 0.39], [-0.1, -1.37, 0.42], [0.41, 0.48, -2.45]]}, {"site": "O3", "mean": -1.8, "tensor": [[-1.91, -0.18, 0], [-0.14, -2.13, -0.11], [0.02, -0.12, -1.36]]}, {"site": "O4", "mean": -1.95, "tensor": [[-1.86, 0.27, 0.32], [0.19, -2.07, 0.02], [0.33, 0, -1.91]]}, {"site": "F", "mean": -1.41, "tensor": [[-1.66, -0.04, 0], [0.04, -1.66, 0], [0, 0, -0.9]]}]}, "ground_state": {"method": "r²SCAN", "program": "our DFT code", "energy_above_hull_meV_per_atom": 0, "magnetic_order_without_4f_moments": "none"}, "run_times": {"this_property": ["Our DFT code, HSE06 single point (30 atoms, 3×3×3 k-mesh): 85 s on 16 vCPUs (AMD EPYC).", "Our DFT code, HSE06 DFPT permittivity and Born charges with their ground state (30 atoms, 3×3×3 k-mesh): 7.4 min on 32 vCPUs (AMD EPYC).", "Together these used 4.3 vCPU-hours."]}}